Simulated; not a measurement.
{"formula": "Ti5Pd4Pt", "space_group": "P4/mmm", "property": "electric field gradients and quadrupole couplings", "method": {"name": "r²SCAN", "program": "dft", "known_error": "These runs use the DFT code's usual PAW data, as the ground state did."}, "notes": ["The gradients are for atoms at rest. Vzz is the tensor's principal value of largest size. A coupling is the size of eQVzz/h, for the isotope's tabulated quadrupole moment Q (Stone, IAEA, INDC(NDS)-0833, 2021). A site's number counts its element's sites in the structure's order.", "Spin–orbit coupling is left out, which can move the gradients at and beside Pt. In our tests it moved some heavy elements' by next to nothing, and Bi's in Bi₂Se₃ by over half.", "We haven't compared a gradient at Pt with measurement, so the known error doesn't cover it.", "The gradients are those of the magnetic state, whose order, uneven filling of the orbitals or slight distortion can give a site a gradient or an asymmetry that the structure's symmetry forbids. Where it makes a site's atoms differ, the largest is given. An NQR line leaves out the hyperfine field of that order, which would split it.", "The remaining notes are on the crystal's structure and ground state.", "r²SCAN can give a metal moments that are too large, or that the real one lacks, and can choose the wrong order."], "caution": "Some of these results are doubtful; see the notes after them.", "structure": {"cell": {"a": 2.828, "c": 19.285}, "sites": [["Ti", "1a", 0, 0, 0], ["Ti", "2g", 0, 0, 0.1998], ["Ti", "2g", 0, 0, 0.4006], ["Pd", "2h", 0.5, 0.5, 0.1002], ["Pd", "2h", 0.5, 0.5, 0.2995], ["Pt", "1d", 0.5, 0.5, 0.5]], "relaxed_in": "r²SCAN", "starting_structure": "a calculated one from the Alexandria database"}, "values": {"sites": {"Ti1": {"Vzz_1e21_V_per_m2": 0.28, "asymmetry": 0.0, "isotope": "49Ti", "quadrupole_coupling_size_MHz": 1.69, "highest_NQR_line_MHz": 0.362}, "Ti2": {"Vzz_1e21_V_per_m2": 0.5, "asymmetry": 0.0, "isotope": "49Ti", "quadrupole_coupling_size_MHz": 3.0, "highest_NQR_line_MHz": 0.643}, "Ti3": {"Vzz_1e21_V_per_m2": 0.47, "asymmetry": 0.0, "isotope": "49Ti", "quadrupole_coupling_size_MHz": 2.78, "highest_NQR_line_MHz": 0.596}, "Pd1": {"Vzz_1e21_V_per_m2": null}, "Pd2": {"Vzz_1e21_V_per_m2": null}, "Pt": {"Vzz_1e21_V_per_m2": -7.23, "asymmetry": 0.0, "Vzz_axis": "along c"}}}, "ground_state": {"method": "r²SCAN", "program": "dft", "energy_above_hull_meV_per_atom": 32, "magnetic_order": "antiferromagnetic", "kind_of_order_is_decided_in_this_method": false}, "notes_on_the_results": {"notes": ["In 10²¹ V/m², Vzz comes out as +0.09 (asymmetry 0.00) at Pd1 and −0.05 (asymmetry 0.00) at Pd2. That isn't given as a value, since it changes much with the k-points.", "At Pt, a coarser mesh of k-points changes the gradient by 8%.", "By Löwdin's projections in the DFT code, Pt's d orbitals hold 8.90 electrons, and dxy + dx²−y² − (dxz + dyz)/2 − dz² is +0.02, with z along the axis of Vzz. These counts move charge from anions to cations, so they compare only between sites with like neighbours, and to about 0.03 electron. A positive imbalance makes Vzz more positive, but uneven p orbitals, which aren't counted, often outweigh it.", "The gradient at Pt is what is left of large parts that cancel.", "At Ti1, Ti2 and Ti3, a coarser mesh of k-points may change the gradient by up to a quarter, or by 0.04 × 10²¹ V/m² where it is small.", "The remaining notes are on the crystal's structure and ground state.", "The magnetic order is undecided, since the lowest states are too close to rank with confidence."]}, "run_times": {"this_property": ["r²SCAN single point with electric field gradients (20 atoms, 648 k-points, spin-polarised): 4.7 min on 16 vCPUs (Intel Xeon).", "r²SCAN single point with electric field gradients on a coarser k-mesh as a check (20 atoms, 324 k-points, spin-polarised): 3.7 min on 4 vCPUs (Intel Xeon).", "r²SCAN single point (20 atoms, 288 k-points, spin-polarised): 61 s on 16 vCPUs (AMD EPYC).", "Together these used 1.8 vCPU-hours."]}}